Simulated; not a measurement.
{"formula": "Cu3V(PO4)4", "space_group": "Pm", "property": "electric field gradients and quadrupole couplings", "method": {"name": "r²SCAN", "program": "dft", "known_error": "In our tests on 74 crystals, none a known magnet or with a U, 83 quadrupole couplings lay typically 10% from the measured ones, but small ones can be far off, and in four salts with nearly degenerate d orbitals Fe's Mössbauer splittings were mostly 1.6 to 3 times too large."}, "notes": ["The gradients are for atoms at rest. Vzz is the tensor's principal value of largest size. A coupling is the size of eQVzz/h, for the isotope's tabulated quadrupole moment Q (Stone, IAEA, INDC(NDS)-0833, 2021). A site's number counts its element's sites in the structure's order.", "The gradients are those of the magnetic state, whose order, uneven filling of the orbitals or slight distortion can give a site a gradient or an asymmetry that the structure's symmetry forbids. Where it makes a site's atoms differ, the largest is given. An NQR line leaves out the hyperfine field of that order, which would split it.", "The remaining notes are on the crystal's structure and ground state.", "Without a U, r²SCAN can turn an insulating oxide or halide with moments into a metal.", "r²SCAN can give a metal moments that are too large, or that the real one lacks, and can choose the wrong order."], "caution": "Some of these results are doubtful; see the notes after them.", "values": {"sites": {"Cu1": {"Vzz_1e21_V_per_m2": 4.49, "asymmetry": 0.4, "Vzz_axis": "towards a neighbouring O", "isotope": "63Cu", "quadrupole_coupling_size_MHz": 23.9, "highest_NQR_line_MHz": 12.2}, "Cu2": {"Vzz_1e21_V_per_m2": 13.2, "asymmetry": 0.31, "Vzz_axis": "towards a neighbouring O", "isotope": "63Cu", "quadrupole_coupling_size_MHz": 70.1, "highest_NQR_line_MHz": 35.6}, "Cu3": {"Vzz_1e21_V_per_m2": 13.0, "asymmetry": 0.46, "Vzz_axis": "towards a neighbouring O", "isotope": "63Cu", "quadrupole_coupling_size_MHz": 69.2, "highest_NQR_line_MHz": 35.8}, "V": {"Vzz_1e21_V_per_m2": 7.6, "asymmetry": 0.39, "isotope": "51V", "quadrupole_coupling_size_MHz": 9.55, "highest_NQR_line_MHz": 2.02}, "P1": {"Vzz_1e21_V_per_m2": 1.4, "asymmetry": 0.33}, "P2": {"Vzz_1e21_V_per_m2": -4.54, "asymmetry": 0.25}, "P3": {"Vzz_1e21_V_per_m2": 5.48, "asymmetry": 0.14}, "P4": {"Vzz_1e21_V_per_m2": -4.35, "asymmetry": 0.32}, "O1": {"Vzz_1e21_V_per_m2": 9.28, "asymmetry": 0.62, "isotope": "17O", "quadrupole_coupling_size_MHz": 5.75, "highest_NQR_line_MHz": 1.62}, "O2": {"Vzz_1e21_V_per_m2": 9.89, "asymmetry": 0.49, "isotope": "17O", "quadrupole_coupling_size_MHz": 6.12, "highest_NQR_line_MHz": 1.76}, "O3": {"Vzz_1e21_V_per_m2": 9.76, "asymmetry": 0.45, "isotope": "17O", "quadrupole_coupling_size_MHz": 6.04, "highest_NQR_line_MHz": 1.75}, "O4": {"Vzz_1e21_V_per_m2": 9.73, "asymmetry": 0.44, "isotope": "17O", "quadrupole_coupling_size_MHz": 6.02, "highest_NQR_line_MHz": 1.74}, "O5": {"Vzz_1e21_V_per_m2": 7.44, "asymmetry": 0.36, "isotope": "17O", "quadrupole_coupling_size_MHz": 4.6, "highest_NQR_line_MHz": 1.35}, "O6": {"Vzz_1e21_V_per_m2": 9.5, "asymmetry": 0.19, "isotope": "17O", "quadrupole_coupling_size_MHz": 5.88, "highest_NQR_line_MHz": 1.75}, "O7": {"Vzz_1e21_V_per_m2": 9.2, "asymmetry": 0.34, "isotope": "17O", "quadrupole_coupling_size_MHz": 5.69, "highest_NQR_line_MHz": 1.67}, "O8": {"Vzz_1e21_V_per_m2": 9.37, "asymmetry": 0.72, "isotope": "17O", "quadrupole_coupling_size_MHz": 5.8, "highest_NQR_line_MHz": 1.61}, "O9": {"Vzz_1e21_V_per_m2": 7.72, "asymmetry": 0.96, "isotope": "17O", "quadrupole_coupling_size_MHz": 4.78, "highest_NQR_line_MHz": 1.27}, "O10": {"Vzz_1e21_V_per_m2": -7.92, "asymmetry": 0.49, "isotope": "17O", "quadrupole_coupling_size_MHz": 4.9, "highest_NQR_line_MHz": 1.41}, "O11": {"Vzz_1e21_V_per_m2": -9.89, "asymmetry": 0.38, "isotope": "17O", "quadrupole_coupling_size_MHz": 6.12, "highest_NQR_line_MHz": 1.79}, "O12": {"Vzz_1e21_V_per_m2": 9.0, "asymmetry": 0.59, "isotope": "17O", "quadrupole_coupling_size_MHz": 5.57, "highest_NQR_line_MHz": 1.58}}}, "structure": {"cell": {"a": 4.777, "b": 5.793, "c": 9.631, "beta": 90.28}, "sites": [["Cu", "1a", 0, 0, 0], ["Cu", "1a", 0.3535, 0, 0.5101], ["Cu", "1b", 0.5217, 0.5, 0.9488], ["V", "1b", 0.8922, 0.5, 0.4469], ["P", "1a", 0.5469, 0, 0.8191], ["P", "1a", 0.862, 0, 0.3147], ["P", "1b", 0.0475, 0.5, 0.1255], ["P", "1b", 0.3153, 0.5, 0.6326], ["O", "1a", 0.1753, 0, 0.3375], ["O", "1a", 0.2326, 0, 0.8408], ["O", "1a", 0.5949, 0, 0.6618], ["O", "1a", 0.7713, 0, 0.1658], ["O", "1b", 0.0909, 0.5, 0.2926], ["O", "1b", 0.2865, 0.5, 0.7855], ["O", "1b", 0.6204, 0.5, 0.5841], ["O", "1b", 0.733, 0.5, 0.1138], ["O", "2c", 0.1996, 0.2895, 0.0671], ["O", "2c", 0.1494, 0.3024, 0.5565], ["O", "2c", 0.7057, 0.2052, 0.8889], ["O", "2c", 0.7284, 0.216, 0.3925]], "relaxed_in": "r²SCAN", "starting_structure": "a calculated one from the Materials Project"}, "ground_state": {"method": "r²SCAN", "program": "dft", "energy_above_hull_meV_per_atom": 86, "magnetic_order": "ferrimagnetic", "kind_of_order_is_decided_in_this_method": false}, "notes_on_the_results": {"notes": ["By Löwdin's projections, Cu1's d orbitals hold 9.04 electrons, and dxy + dx²−y² − (dxz + dyz)/2 − dz² is +0.25, with z along the axis of Vzz; Cu2's d orbitals hold 9.23 electrons, and dxy + dx²−y² − (dxz + dyz)/2 − dz² is +0.62, with z along the axis of Vzz; Cu3's d orbitals hold 9.12 electrons, and dxy + dx²−y² − (dxz + dyz)/2 − dz² is +0.46, with z along the axis of Vzz. These counts move charge from anions to cations, so they compare only between sites with like neighbours, and to about 0.03 electron. A positive imbalance makes Vzz more positive, but uneven p orbitals, which aren't counted, often outweigh it.", "At V, P1, P2, P3, P4, O1, O2, O3, O4, O5, O6, O7, O8, O9, O10, O11 and O12, a coarser mesh of k-points may change the gradient by up to a quarter, or by 0.04 × 10²¹ V/m² where it is small.", "Where the asymmetry is near 1, Vzz's sign and axis say little.", "The remaining notes are on the crystal's structure and ground state.", "The magnetic order is undecided, since the lowest states are too close to rank with confidence."]}, "run_times": {"this_property": ["r²SCAN single point with electric field gradients, 2 runs (24 atoms, spin-polarised): 1.9 min (336 k-points) and 4.3 min (700 k-points) on 16 vCPUs (AMD EPYC).", "r²SCAN single point (24 atoms, 384 k-points, spin-polarised): 2.9 min on 16 vCPUs (AMD EPYC).", "Together these used 2.4 vCPU-hours."]}}